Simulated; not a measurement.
{"formula": "TiIn", "space_group": "Pmma", "property": "plasma frequency and Fermi velocity", "method": {"name": "r²SCAN", "program": "The DFT code and BoltzTraP2 26.3.1", "known_error": "In our tests on 28 metals, its plasma frequencies missed the measured ones by 13% in the median and were mostly too high, most of all in the magnets Fe and FeSn, at 1.7 and 2.6 times the measured."}, "notes": ["BoltzTraP2 interpolated the bands from 2710 irreducible k-points. The sums over the Fermi surface are at 300 K, without spin–orbit coupling. The plasma frequency is Drude's, unscreened. All electrons are taken to have one mean free path λ, which isn't calculated. Correlations that make electrons heavier are left out.", "These are the figures of the magnetic order that is given, and can change much with that order.", "The remaining notes are on the crystal's structure and ground state.", "r²SCAN can give a metal moments that are too large, or that the real one lacks, and can choose the wrong order."], "caution": "The crystal's structure or ground state is in some doubt; see the notes after the results.", "structure": {"cell": {"a": 4.858, "b": 3.033, "c": 5.286}, "sites": [["Ti", "2e", 0.25, 0, 0.1449], ["In", "2f", 0.25, 0.5, 0.6656]], "relaxed_in": "r²SCAN", "starting_structure": "a guess, made by putting other elements into a known structure and scaling its cell"}, "values": {"plasma_frequency_eV": 2.33, "rms_fermi_velocity_1e5_m_per_s": 2.93, "resistivity_times_mean_free_path_1e-16_ohm_m2": 27.8, "lowest_plasma_frequency_eV": 1.8, "highest_plasma_frequency_eV": 3.0, "resistivity_times_mean_free_path_along_best_axis_1e-16_ohm_m2": 17.0, "resistivity_times_mean_free_path_along_worst_axis_1e-16_ohm_m2": 43.5}, "ground_state": {"method": "r²SCAN", "program": "dft", "energy_above_hull_meV_per_atom": 42, "magnetic_order": "antiferromagnetic"}, "notes_on_the_results": {"notes": ["The plasma frequency is 3.00 eV along a, 2.01 along c and 1.80 along b, with a root mean square of 2.33. On their own k-mesh, these sums have 0.47 states per eV and atom at the Fermi level.", "The resistivity times λ is 17.0 × 10⁻¹⁶ Ω m² along a, 38.2 along c and 43.5 along b, with a harmonic mean of 27.8.", "The remaining notes are on the crystal's structure and ground state.", "The crystal's relaxation began in space group Cmcm with 4 atoms in the primitive cell, and didn't keep that symmetry.", "The crystal lies 42 meV per atom above another structure of this formula, one from the Materials Project in space group P4/mmm.", "Against the structure on which the magnetic orders were first compared, the lowest one's relaxation strains the crystal by up to 16.1% and shifts atoms by up to 0.54 Å."]}, "run_times": {"this_property": ["r²SCAN single point with band energies, 9 runs (8 atoms, 560 k-points, spin-polarised): from 10 s (bands at 144 k-points) to 52 s (bands at 983 k-points) on 16 vCPUs, summing to 4.1 min.", "BoltzTraP2, band interpolation and Boltzmann transport, 4 runs (8 atoms, 14 bands): from 5 s (144 irreducible k-points) to 44 s (2,710 irreducible k-points) on 4 vCPUs (AMD EPYC), summing to 63 s.", "Together these used 69 vCPU-minutes."]}}